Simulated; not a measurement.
{"formula": "Ag2TeCl6", "space_group": "R-3", "property": "refractive index and optical absorption", "method": {"name": "r²SCAN+rVV10 by independent particles, moved to HSE06's gap, without excitons, local fields, phonons or spin–orbit coupling", "program": "dft", "known_error": "In our tests on 54 crystals with direct gaps over 1.2 eV, it missed the refractive index measured below the gap by 3% on average, while Abbe numbers were about a quarter too high, and absorption near the edge was often only half the measured."}, "notes": ["Local fields would lower the index and the absorption most for light polarised perpendicular to its layers. In our tests on four layered semiconductors, that index less the one within the layers was 0.2 to 0.6 too high, so a large birefringence may be half the real one, and a small one many times too small or of the wrong sign. If p, d or f levels of Te form a band edge, spin–orbit coupling mixes them, which can brighten a weak or forbidden transition, though not one that parity forbids.", "The onsets share the error of HSE06's gap. In our tests on 80 compounds of Cu or Ag, HSE06 missed the measured gap by 0.35 eV on average, and was usually too narrow.", "Coordinates of k are in the reciprocal axes of the conventional cell.", "The remaining notes are on the crystal's structure and ground state.", "r²SCAN+rVV10 puts Cu's and Ag's filled d levels too high, so such a compound's gap is typically 1 to 2 eV too narrow, and can close.", "With spin–orbit coupling a gap in r²SCAN+rVV10 is usually too narrow, so it needn't be nearer the real one than the gap without."], "caution": "Some of these results are doubtful; see the notes after them.", "values": {"refractive_index_at_long_wavelengths": 2.2, "electronic_permittivity": 4.85, "refractive_index_at_589_nm": 2.33, "refractive_index_at_589_nm_by_polarisation": {"across c": 2.37, "along c": 2.26}, "birefringence_at_long_wavelengths": 0.095, "birefringence_at_589_nm": 0.117, "abbe_number": 11, "onset_of_direct_absorption_at_1_per_μm_eV": 3.56, "onset_above_band_gap_eV": 0.11, "onset_of_direct_absorption_at_10_per_μm_eV": 3.6, "direct_absorption_at_589_nm_per_μm": 0, "efficiency_of_an_ideal_solar_cell_0.5_μm_thick_by_direct_absorption_percent": 1.0}, "structure": {"cell": {"a": 6.751, "c": 17.064}, "sites": [["Ag", "6c", 0, 0, 0.3057], ["Te", "3a", 0, 0, 0], ["Cl", "18f", 0.0292, 0.3275, 0.0847]], "relaxed_in": "r²SCAN+rVV10", "starting_structure": "a calculated one, made by putting other elements into a structure from the Materials Project or the Crystallography Open Database and relaxing it with the learned potential PET-OMat"}, "ground_state": {"method": "r²SCAN+rVV10", "program": "dft", "energy_above_hull_meV_per_atom": 21, "magnetic_order": "none"}, "notes_on_the_results": {"notes": ["Every transition is moved up by 0.74 eV, which makes the least direct gap 3.56 eV, as in HSE06. The band gap in HSE06 is 3.45 eV, and without phonons nothing is absorbed between the two.", "The transition across r²SCAN+rVV10's least direct gap, at a point near k = (0.27, 0.12, 0.38), is weak: its Kane energy 2|p|²/m is 0.27 eV, as a mean over polarisations (0.28 across c and 0.26 along c). The first transition at that point whose mean Kane energy is 1 eV or more lies 2.16 eV higher. But absorption is strong just above that gap, so the transition across the least direct gap doesn't describe the edge.", "Up to 11 eV, the mean ε₂, smoothed by 0.1 eV, has peaks of 8.4 at 3.9 eV, 2.5 at 4.9 eV, 6.6 at 6.4 eV and 4.0 at 8.6 eV.", "Spin–orbit coupling, which is left out, narrows the least direct gap by 0.26 eV, and may move the onsets by as much. A solar cell's efficiency could be far from this one.", "The remaining notes are on the crystal's structure and ground state.", "The crystal's relaxation moved far from the starting structure."]}, "run_times": {"this_property": ["HSE06 single point with band energies (9 atoms, 50 k-points, bands at 6 k-points): 17 s on 16 vCPUs (AMD EPYC).", "r²SCAN+rVV10 single point with independent-particle optics (9 atoms, 4×4×4 k-mesh, 90 bands, k·p interpolation between the k-points): 51 s on 4 vCPUs (Intel Xeon).", "r²SCAN+rVV10 single point with independent-particle optics (9 atoms, 4×4×4 k-mesh, 1 k-point for the optics, 19 empty bands): 31 s on 4 vCPUs (Intel Xeon).", "Together these used 10 vCPU-minutes."]}}